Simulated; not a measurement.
{"material": "amorphous In₃₈Ga₃₃Zn₂₉ oxide", "nominal_atomic_percent": {"Ga": 14.01, "In": 16.14, "O": 57.54, "Zn": 12.31}, "how_its_cells_were_made": "The learned potential PET-MAD-S 1.6 cooled 6 melts of about 99 atoms (starting temperature 3100 to 3400 K) at 68 to 75 K/ps, with its pressure corrected to DFT's, to 45% of their starting temperature, and then to 300 K in a few ps. VASP, in r²SCAN+rVV10 without spin, then relaxed each glass's atoms and volume at 0 K. Springs kept the hot anions from pairing. So fast a quench leaves more disorder than a real glass has, and the composition may really crystallise or unmix.", "cell": "Number 6 of 6. One cell's values scatter about the glass's.", "atoms_in_the_cell": {"Ga": 14, "In": 16, "O": 57, "Zn": 12}, "structure": {"method": "A learned potential's quench, last relaxed in r²SCAN+rVV10 by our DFT code.", "cubic_cell_side_angstrom": 10.998, "positions_angstrom": {"Ga": [[10.67, 1.41, 0.21], [3.16, 1.8, 2.5], [0.57, 3.92, 2.07], [2.19, 3.08, 10.43], [5.19, 8.08, 6.29], [6.71, 3.72, 7.13], [8.28, 7.14, 2.18], [7.15, 4.39, 1.77], [3.4, 0.54, 8.69], [5.18, 1.57, 10.61], [8.38, 4.94, 4.72], [1.64, 10.39, 3.68], [4.04, 4.37, 1.72], [2.35, 8.17, 5.47]], "In": [[10.34, 2.35, 8.27], [8.04, 3.56, 9.84], [8.2, 1.53, 5.99], [7.66, 9.6, 4.9], [1.45, 7.18, 2.27], [3.33, 9.96, 0.69], [0.63, 9.2, 10.27], [10.17, 7.53, 8.0], [9.6, 9.86, 2.18], [0.67, 4.99, 5.46], [2.1, 2.36, 5.73], [6.3, 9.9, 8.21], [6.47, 1.16, 2.24], [10.42, 7.93, 4.78], [10.31, 1.9, 3.88], [4.88, 0.56, 5.73]], "O": [[8.13, 2.68, 7.78], [1.05, 0.9, 4.51], [7.05, 10.88, 6.47], [2.38, 0.2, 2.12], [8.97, 3.17, 4.89], [8.65, 6.74, 9.16], [0.85, 9.03, 5.96], [6.92, 7.57, 0.98], [5.26, 0.5, 8.99], [3.57, 2.05, 9.9], [3.68, 7.09, 6.08], [6.22, 7.84, 7.77], [3.74, 1.91, 4.26], [6.86, 2.11, 11.0], [1.63, 6.79, 4.29], [1.94, 8.38, 0.67], [3.08, 9.42, 4.29], [0.51, 6.32, 7.06], [0.32, 5.59, 1.39], [0.39, 7.05, 9.85], [2.56, 10.26, 9.74], [4.63, 8.65, 1.71], [2.66, 4.34, 5.79], [7.21, 5.2, 6.13], [7.76, 5.62, 3.07], [8.48, 4.69, 0.54], [2.25, 3.26, 1.41], [8.7, 8.41, 3.49], [0.7, 3.58, 3.86], [5.13, 0.07, 0.77], [9.0, 0.23, 4.02], [4.6, 9.77, 6.82], [6.43, 4.52, 8.75], [9.27, 1.63, 10.02], [6.02, 2.47, 5.91], [7.32, 9.67, 9.99], [7.81, 10.72, 1.46], [9.94, 5.92, 4.7], [10.52, 2.4, 1.76], [3.19, 1.1, 6.98], [5.61, 4.98, 0.93], [9.55, 7.91, 1.01], [0.4, 9.08, 3.14], [9.17, 8.71, 6.27], [6.93, 3.01, 2.98], [0.6, 3.35, 6.96], [10.1, 4.26, 9.3], [4.61, 2.47, 1.59], [6.06, 8.24, 4.7], [10.1, 0.98, 6.71], [5.9, 10.93, 3.9], [4.51, 4.76, 3.47], [10.76, 10.63, 0.62], [0.87, 1.94, 9.92], [3.15, 6.03, 1.31], [10.41, 9.49, 8.68], [2.18, 4.7, 9.68]], "Zn": [[0.79, 4.91, 8.36], [4.88, 9.24, 3.52], [8.27, 8.04, 10.48], [6.35, 9.46, 0.85], [1.96, 6.28, 10.71], [10.53, 10.19, 6.87], [7.1, 6.22, 8.12], [5.08, 6.83, 1.24], [10.02, 5.75, 10.7], [5.38, 3.26, 4.25], [7.96, 0.4, 10.55], [3.62, 5.62, 4.85]]}}, "density": {"method": "The volume that VASP's r²SCAN+rVV10 gave after the learned potential's quench.", "known_error": "It was 4% from the measured density (root mean square) in 45 oxide glasses and dense films.", "g_per_cm3": 5.63}, "thermal_conductivity": {"method": "Calculated by the harmonic theory of Allen and Feldman, in r²SCAN+rVV10 without spin, by our plane-wave PAW DFT code. That relaxed the cell's atoms again at its volume, to 0.003 eV/Å, and found its force constants by perturbation theory, at 500 eV and Γ. They were interpolated to 4×4×4 wavevectors, with the long-ranged forces of the Born charges. A mode's diffusivity sums its couplings to the others by the heat flux, and we gave that sum's delta function a Gaussian's standard deviation of 0.97 meV, which is four spacings of the lower half of the modes. The modes have Bose–Einstein statistics, and the structure is frozen at every temperature. Anharmonicity, the long free paths of sound waves, any electrons' heat and a film's interfaces are left out.", "known_error": "It usually reads low, and it failed its check on films. For about 55 bulk oxide glasses at room temperature, it gave a median 0.8 of the measured value, and 0.65 to 1.1 for eight in ten. About a quarter of those were measured as diffusivities, which we multiplied by our own heat capacities. For 19 oxide and nitride films the median was 0.8 too, but that range was 0.5 to 1.6, and it predicted the changes between one laboratory's films no better than assuming none. In–Zn and In–Ga–Zn oxides read 0.45 to 0.75, and no oxide of Hf or Zr could be checked. Other temperatures are nearly unchecked, and the cold values can be much lower still, as Si₃N₄'s was at 100 K.", "at_300_k_w_per_m_k": 0.705, "along_x_y_and_z_at_300_k_w_per_m_k": [0.657, 0.782, 0.676], "by_temperature_w_per_m_k": {"100 K": 0.421, "150 K": 0.54, "200 K": 0.617, "250 K": 0.669, "300 K": 0.705, "400 K": 0.749, "500 K": 0.773, "600 K": 0.787}}, "dielectric_response": {"method": "Perturbation theory in r²SCAN+rVV10 by our DFT code, on a shifted 2×2×2 mesh, with the ions' part from the harmonic modes at Γ. One soft mode can dominate that part in a cell.", "known_error": "These weren't themselves checked against measurements. In 356 oxide cells both constants were a median 2% above those of a method in VASP, whose static constant erred by about 25% against measured oxides. That one was 1.6 to 1.8 times too high for five of nine films with much La or Zr, and only 0.4 to 0.6 of the four highest measured constants, those of Nb₂O₅, SrTa₂O₆, LaLuO₃ and a bismuth borate.", "electronic_dielectric_constant": 3.9, "static_dielectric_constant": 13.0, "mean_born_charges_e": {"Ga": 2.8, "In": 3.17, "O": -2.01, "Zn": 2.07}}, "run_times": ["r²SCAN+rVV10 relaxation, perturbation theory with a field and Allen–Feldman sums in our DFT code (99 atoms): 710 s on 16 vCPUs (AMD EPYC)."]}